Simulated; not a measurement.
{"formula": "BaIr2In2", "space_group": "I4/mmm", "property": "plasma frequency and Fermi velocity", "method": {"name": "r²SCAN", "program": "The DFT code and BoltzTraP2 26.3.1", "known_error": "In our tests on 28 metals, its plasma frequencies missed the measured ones by 13% in the median and were mostly too high, most of all in the magnets Fe and FeSn, at 1.7 and 2.6 times the measured."}, "notes": ["BoltzTraP2 interpolated the bands from 399 irreducible k-points. The sums over the Fermi surface are at 300 K, without spin–orbit coupling. The plasma frequency is Drude's, unscreened. All electrons are taken to have one mean free path λ, which isn't calculated. Correlations that make electrons heavier are left out."], "values": {"plasma_frequency_eV": 4.16, "rms_fermi_velocity_1e5_m_per_s": 5.87, "resistivity_times_mean_free_path_1e-16_ohm_m2": 17.5, "lowest_plasma_frequency_eV": 3.66, "highest_plasma_frequency_eV": 5.01, "resistivity_times_mean_free_path_along_best_axis_1e-16_ohm_m2": 12.5, "resistivity_times_mean_free_path_along_worst_axis_1e-16_ohm_m2": 21.9}, "structure": {"cell": {"a": 4.588, "c": 11.151}, "sites": [["Ba", "2a", 0, 0, 0], ["Ir", "4e", 0, 0, 0.3903], ["In", "4d", 0, 0.5, 0.25]], "relaxed_in": "r²SCAN", "starting_structure": "a calculated one from the Alexandria database"}, "ground_state": {"method": "r²SCAN", "program": "dft", "energy_above_hull_meV_per_atom": 10, "magnetic_order": "none"}, "notes_on_the_results": {"notes": ["The plasma frequency is 3.66 eV in the ab plane and 5.01 along c, with a root mean square of 4.16. On their own k-mesh, these sums have 0.45 states per eV and atom at the Fermi level.", "The resistivity times λ is 21.9 × 10⁻¹⁶ Ω m² in the ab plane and 12.5 along c, with a harmonic mean of 17.5."]}, "run_times": {"this_property": ["r²SCAN single point with band energies, 4 runs (5 atoms, 400 k-points): from 11 s (bands at 66 k-points) to 30 s (bands at 320 k-points) on 4 vCPUs (AMD EPYC), summing to 82 s.", "r²SCAN single point with band energies (5 atoms, 400 k-points, bands at 399 k-points): 10 s on 16 vCPUs (AMD EPYC).", "BoltzTraP2, band interpolation and Boltzmann transport, 3 runs (5 atoms, 5 bands): from 7 s (399 irreducible k-points) to 9 s (161 irreducible k-points) on 4 vCPUs (AMD EPYC), summing to 24 s.", "Together these used 9.7 vCPU-minutes."]}}